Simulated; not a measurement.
{"formula": "SnS", "space_group": "Cmcm", "property": "band gap under pressure", "method": {"name": "r²SCAN+rVV10, from cells of slightly less and more volume with the shape and atoms relaxed, at 0 K", "program": "dft", "known_error": "In our tests of r²SCAN on nine mostly stiff crystals without moments, the gap's dE/d ln V was on average 1.0 eV from the measured one and its dE/dP 7 meV per GPa, though a soft crystal's error per GPa can be many times that."}, "notes": ["Its molecules, chains or layers are only weakly bound to one another, so the modulus, and any slope per GPa, is rough.", "The slopes leave out spin–orbit coupling, which can change them.", "The remaining notes are on the crystal's structure and ground state.", "A real form can lie above another if it is made at high pressure or temperature. DFT can also misrank two forms, as r²SCAN puts rutile above anatase, and hcp Co above bcc."], "caution": "Some of these results are doubtful; see the notes after them.", "values": {"gap_slope_with_pressure_meV_per_GPa": -124, "gap_slope_with_log_volume_eV": 4.45, "least_direct_gap_slope_with_log_volume_eV": 3.13, "hydrostatic_bulk_modulus_GPa": 36.0}, "measured": ["Measured on SnS (Pnma): bulk modulus 36.6 GPa (synchrotron powder XRD under pressure).", "Measured on SnS (alpha): bulk modulus 36.6 GPa."], "structure": {"cell": {"a": 4.062, "b": 11.566, "c": 4.063}, "sites": [["Sn", "4c", 0, 0.1251, 0.25], ["S", "4c", 0, 0.3476, 0.25]], "relaxed_in": "r²SCAN+rVV10", "starting_structure": "a calculated one from the Materials Project"}, "ground_state": {"method": "r²SCAN+rVV10", "program": "dft", "energy_above_hull_meV_per_atom": 23, "band_gap_eV": 0.3, "band_gap_with_spin_orbit_eV": 0.28, "magnetic_order": "none"}, "notes_on_the_results": {"notes": ["With 1% less and more volume (steps of 0.01 in ln V), and the shape and atoms relaxed, the pressure changes by +0.37 and −0.35 GPa, which is a bulk modulus of 36.0 GPa. Each 1% of volume changes a by 0.19%, b by 0.58% and c by 0.23%.", "The r²SCAN+rVV10 gap changes by −44 meV when squeezed and by +45 meV when stretched, so dE/d ln V is 4.45 eV and dE/dP is −123.7 meV per GPa.", "The least direct gap changes by −29 meV when squeezed and by +33 meV when stretched, so its dE/d ln V is 3.13 eV and its dE/dP is −87.0 meV per GPa.", "Its elastic constants didn't settle whether the structure is mechanically stable, and these results are for it with its symmetry kept.", "The remaining notes are on the crystal's structure and ground state.", "The crystal lies 23 meV per atom above another structure of this formula, a measured one (COD 8104281) in space group Pnma.", "In r²SCAN+rVV10, a gap as narrow as this crystal's is often half the real one, or less."]}, "run_times": {"this_property": ["r²SCAN+rVV10 relaxation in a fixed cell, 6 runs (4 atoms, 400 k-points): from 16 s (1 step) to 42 s (5 steps) on 4 vCPUs, summing to 2.7 min.", "r²SCAN+rVV10 single point with band energies, 3 runs (4 atoms, bands at 241 k-points): from 14 s (240 k-points) to 16 s (216 k-points) on 4 vCPUs (AMD EPYC), summing to 45 s.", "Together these used 14 vCPU-minutes."]}}